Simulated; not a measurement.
{"formula": "LaY2HfN4", "space_group": "P2/m", "property": "plasma frequency and Fermi velocity", "method": {"name": "r²SCAN", "program": "The DFT code and BoltzTraP2 26.3.1", "known_error": "In our tests on 28 metals, its plasma frequencies missed the measured ones by 13% in the median and were mostly too high, most of all in the magnets Fe and FeSn, at 1.7 and 2.6 times the measured."}, "notes": ["BoltzTraP2 interpolated the bands from 490 irreducible k-points. The sums over the Fermi surface are at 300 K, without spin–orbit coupling. The plasma frequency is Drude's, unscreened. All electrons are taken to have one mean free path λ, which isn't calculated. Correlations that make electrons heavier are left out."], "structure": {"cell": {"a": 5.947, "b": 3.44, "c": 6.065, "beta": 109.26}, "sites": [["La", "1a", 0, 0, 0], ["Y", "1e", 0.5, 0.5, 0], ["Y", "1g", 0.5, 0, 0.5], ["Hf", "1f", 0, 0.5, 0.5], ["N", "2m", 0.2376, 0, 0.7267], ["N", "2n", 0.2463, 0.5, 0.2788]], "relaxed_in": "r²SCAN", "starting_structure": "a calculated one from the Alexandria database"}, "values": {"plasma_frequency_eV": 4.64, "rms_fermi_velocity_1e5_m_per_s": 8.71, "resistivity_times_mean_free_path_1e-16_ohm_m2": 20.0, "lowest_plasma_frequency_eV": 4.43, "highest_plasma_frequency_eV": 4.78, "resistivity_times_mean_free_path_along_best_axis_1e-16_ohm_m2": 19.1, "resistivity_times_mean_free_path_along_worst_axis_1e-16_ohm_m2": 21.6}, "ground_state": {"method": "r²SCAN", "program": "dft", "energy_above_hull_meV_per_atom": 104, "magnetic_order": "none"}, "notes_on_the_results": {"notes": ["The plasma frequency is 4.78 eV along b, 4.70 along [101] and 4.43 along [10−1], with a root mean square of 4.64. On their own k-mesh, these sums have 0.16 states per eV and atom at the Fermi level.", "The resistivity times λ is 19.1 × 10⁻¹⁶ Ω m² along b, 19.4 at 2° from [101] and 21.6 at 4° from [10−1], with a harmonic mean of 20.0."]}, "run_times": {"this_property": ["r²SCAN single point with band energies, 3 runs (8 atoms, 384 k-points): from 12 s (bands at 180 k-points) to 19 s (bands at 320 k-points) on 16 vCPUs (Intel Xeon), summing to 50 s.", "BoltzTraP2, band interpolation and Boltzmann transport, 2 runs (8 atoms, 2 bands): 6 s (180 irreducible k-points) and 7 s (490 irreducible k-points) on 4 vCPUs (AMD EPYC).", "Together these used 14 vCPU-minutes."]}}